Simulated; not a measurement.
{"property": "hyperfine couplings of a paramagnetic defect, as ESR and ENDOR would see them", "host": "silicon", "formula": "Si", "defect": "Sb on a site of Si next to Zn on a site of Si", "symbol": "Sb_Si–Zn_Si", "charge": 0, "spin_S": "1/2", "method": "Every coupling is calculated by DFT, and not measured, in the plane-wave PAW program VASP 6.6.1 (a patched build), with the tensors as in Szász, Hornos, Marsman and Gali (Phys. Rev. B 88, 075202). Each is under its method's name: the screened hybrid HSE06; DD-PBE0, an unscreened hybrid with a share of 1/ε∞ = 0.089 of exact exchange (with ε∞ from HSE06 in our DFT code); the meta-GGA r²SCAN; or the GGA PBEsol. With less exact exchange a trapped carrier tends to spread further. The cell has 216 sites, on r²SCAN's lattice from our DFT code, with the Γ point alone, a cutoff of 400 eV and the PAW files Sb_d_GW, Si_GW and Zn_GW. The starting structure and the spin came from an earlier search over sites, shapes and spins, in r²SCAN and HSE06 in our DFT code. That state was first relaxed more tightly in HSE06 in that program. HSE06 relaxed it at that spin, aiming at forces under 0.05 eV/Å. Each method was then made self-consistent at that one structure and spin, from HSE06's orbitals. To show the one k-point's error, which is probably smaller in the hybrids, PBEsol was also run on a 2×2×2 Monkhorst–Pack mesh. It leaves out the frozen core's polarisation at Sb, Si and Zn. The calculation is scalar-relativistic, with no spin–orbit coupling, and so has no g shift and no orbital term. It has no vibrations either. Nuclear spins, moments and abundances are from EasySpin's table, after Stone (IAEA INDC(NDS)-0658 and 0650). For Zn the quadrupole moment is from Stone's later table (INDC(NDS)-0833).", "lab_check": "For nuclei other than transition-metal guests' own, the method passed its check against 73 measured couplings of 45 centres: HSE06's median error in a coupling's size was 7%, with 65 within 30%. DD-PBE0's was 7%, r²SCAN's 10% and PBEsol's 19%. HSE06's median error in 16 measured quadrupole couplings' sizes was 8%, and 58 of 71 centres had the point group of their source's model. Signs weren't checked, and many of the measured values were read from abstracts or from others' tables. Another 8 measured centres have no finished calculation.", "known_error": "In tests in HSE06 on a few centres, the largest coupling of the atom with the most spin changed by up to 7% in a cell twice as large (5 centres, in SiC, AlN, Si₃N₄ and HfO₂), by up to 3% with a higher cutoff and finer grids (9 centres), and by under 1% when relaxed further (10). In the first two of those tests, weaker couplings changed by up to 11% and 6%. All of those were at the Γ point. For five more centres in smaller cells of InGaZnO₄, In₂O₃ and ZnO, three of them at a mean-value point, the higher cutoff and finer grids changed none by over 4%. In narrower gaps the spin reaches further, and the errors are larger: for Se⁺ in Si, in PBEsol, 512 sites on a mesh changed the nearest Si's coupling by about 20%, and a weaker one by over a factor of two. Each PAW file was tested on a few small radicals or free ions, against all-electron X2C in PySCF in the same functional, with the coupling's operator by our own code. Each isotope below has VASP's error in a for the worst test with s-like spin, and for the worst with pure p or d spin, whose a comes from polarisation alone, where there was such a test. Those errors are percentages of the all-electron HSE06 value, and a positive one lies on the side away from zero. With p or d spin, much of r²SCAN's and PBEsol's difference from HSE06 in a is this error in the core's treatment, so b and the atoms' spins compare the functionals more fairly. The field gradients weren't tested in that way. Quadrupole couplings of B, Zn, Ga, Ge and In may be somewhat off. Searching 61 defects again, with three times the random moves, found a lower state at 7 of their 183 stable charges (4%).", "definitions": "Couplings are for H = S·A·I, with the state's whole spin S, and include the sign of the isotope's magnetic moment. The isotropic part a is the contact term. The axial part b is half of the dipolar principal value of largest size, so an axial tensor has a + 2b along its axis and a − b across it. At g = 2, 28.0 MHz splits a line by 1 mT. Vzz is the electric field gradient's principal value of largest size, and η is |Vxx − Vyy|/|Vzz|. In the methods other than HSE06, b and Vzz are from the principal values whose axes lie nearest to HSE06's. An atom's spin is the net spin, in electrons, of all the space that is nearer to it than to any other atom, so a vacancy's is shared among its neighbours. The parts by angular momentum are those within its PAW sphere, which misses much of a diffuse orbital and can take in some of a neighbour's. Places are in Å from the defect's middle. They and the axes are in the Cartesian frame of the primitive cell below. A small v is a vacancy.", "notes": ["In HSE06 14% of the net spin lies on the half of the cell's atoms that are furthest from the defect and from its main spins, so its couplings probably depend on the cell's size.", "In PBEsol on the mesh a level is partly filled, or a filled one lies above an empty one, so there the state isn't a gapped ground state at this spin.", "The energy changes little in HSE06 as the spin is shared otherwise among its atoms, so a real centre may share it otherwise, or show an average."], "structure_in_HSE06": {"in_words": "One Sb lies on a 4-fold site of Si, with 3 Si at 2.54 to 2.55 Å and 1 Zn at 2.58 Å. One Zn lies on a 4-fold site of Si, with 3 Si at 2.34 to 2.46 Å and 1 Sb at 2.58 Å. Those two atoms are 2.58 Å apart.", "atoms_as_element_x_y_z_spin": ["Sb -0.72 0.78 -0.73 0.01", "Zn 0.72 -0.78 0.73 0.12", "Si -0.79 -1.95 2.06 0.04", "Si 2.06 -1.95 -0.79 0.04", "Si 2.04 0.83 2.04 0.26", "Si -2.24 2.26 0.68 0.00", "Si 0.68 2.26 -2.24 0.00", "Si -2.22 -0.64 -2.22 0.02"]}, "spin_on_all_atoms_by_element": {"HSE06": {"Sb": 0.01, "Si": 0.87, "Zn": 0.12}, "DD-PBE0": {"Sb": 0.01, "Si": 0.89, "Zn": 0.1}, "r²SCAN": {"Sb": 0.01, "Si": 0.89, "Zn": 0.1}, "PBEsol": {"Sb": 0.01, "Si": 0.91, "Zn": 0.08}, "PBEsol on the mesh": {"Sb": 0.01, "Si": 0.9, "Zn": 0.09}}, "isotopes": {"¹²¹Sb": {"I": "5/2", "γ/2π_MHz/T": 10.255, "Q_barn": -0.543, "natural_abundance_percent": 57.21, "tests_on_radicals": {"with s-like spin": {"all_electron_a_in_HSE06_MHz": 2781, "VASP's_error_percent": {"HSE06": 3, "r²SCAN": -2, "PBEsol": 7}}, "with pure p spin": {"all_electron_a_in_HSE06_MHz": -213, "VASP's_error_percent": {"HSE06": 0, "r²SCAN": 128, "PBEsol": -37}}, "VASP's_error_in_b_in_HSE06_percent": 0}}, "⁶⁷Zn": {"I": "5/2", "γ/2π_MHz/T": 2.669, "Q_barn": 0.122, "natural_abundance_percent": 4.1, "tests_on_radicals": {"with s-like spin": {"all_electron_a_in_HSE06_MHz": 577, "VASP's_error_percent": {"HSE06": -2, "r²SCAN": -1, "PBEsol": 0}}, "VASP's_error_in_b_in_HSE06_percent": 3}}, "²⁹Si": {"I": "1/2", "γ/2π_MHz/T": -8.465, "natural_abundance_percent": 4.6832, "tests_on_radicals": {"with s-like spin": {"all_electron_a_in_HSE06_MHz": -416, "VASP's_error_percent": {"HSE06": 1, "r²SCAN": -5, "PBEsol": 2}}, "with pure p spin": {"all_electron_a_in_HSE06_MHz": -145, "VASP's_error_percent": {"HSE06": 3, "r²SCAN": -15, "PBEsol": 8}}, "VASP's_error_in_b_in_HSE06_percent": -1}}}, "about_the_shells": "No symmetry was imposed on the runs. The approximate point group has those of the crystal's operations that keep the nearby atoms within 0.07 Å (0.2 Å in a flexible network, if its bonds match), and the main spins and their couplings within 15%, in HSE06 or on a mesh if one was run. Spins and tensors are averaged over it, since the supercell and its k-point often have less symmetry than the defect. Where they split like nuclei by more than that, the group found is too low. A shell is the nuclei of one element that lie about as far from the defect's middle and whose principal values match within about 5% of the largest, by symmetry or by chance. Its values are their mean, and its place, neighbours and axis are those of one of them. Only the defect's own atoms, those with the most spin and the most strongly coupled are given, and none that lies nearly as close to the defect's image in the next cell. The values are for one frozen structure, whose spin can be gathered on fewer atoms than ESR finds. A real centre that hops or tunnels between like distortions shows their average, and one on another of the host's sites may differ.", "approximate_point_group": "Cs", "shells": [{"nucleus": "¹²¹Sb", "count": 1, "role": "the defect's own", "place_Å": "-0.73 0.78 -0.73", "from_the_nearest_atom_with_the_most_spin_Å": 3.91, "neighbours": "3 Si at 2.54 to 2.55 Å and 1 Zn at 2.58 Å", "spin_on_each_atom": {"HSE06": 0.005, "DD-PBE0": 0.006, "r²SCAN": 0.005, "PBEsol": 0.007, "PBEsol on the mesh": 0.007}, "spin_in_its_sphere_in_HSE06": {"s": -0.001, "p": 0.002, "d": 0.003}, "isotropic_a_MHz": {"HSE06": -45.3, "DD-PBE0": -37.7, "r²SCAN": -25.9, "PBEsol": -28.2, "PBEsol on the mesh": -26.6}, "axial_b_MHz": {"PBEsol": 6.48, "PBEsol on the mesh": 3.36}, "principal_values_in_HSE06_MHz": [-51.6, -49.4, -35.0], "axis_of_b_in_HSE06": "0.66 0.36 0.66", "quadrupole_coupling_eQVzz/h_MHz": {"HSE06": 294, "DD-PBE0": 282, "r²SCAN": 287, "PBEsol": 262, "PBEsol on the mesh": 250}, "η_in_HSE06": 0.07}, {"nucleus": "⁶⁷Zn", "count": 1, "role": "the defect's own", "place_Å": "0.73 -0.78 0.73", "from_the_nearest_atom_with_the_most_spin_Å": 2.46, "neighbours": "3 Si at 2.34 to 2.46 Å and 1 Sb at 2.58 Å", "spin_on_each_atom": {"HSE06": 0.123, "DD-PBE0": 0.104, "r²SCAN": 0.102, "PBEsol": 0.084, "PBEsol on the mesh": 0.092}, "spin_in_its_sphere_in_HSE06": {"s": -0.003, "p": 0.061, "d": 0.008}, "isotropic_a_MHz": {"HSE06": -20.7, "DD-PBE0": -13.5, "r²SCAN": -13.9, "PBEsol": -4.64, "PBEsol on the mesh": -5.46}, "axial_b_MHz": {"HSE06": 10.8, "DD-PBE0": 9.05, "r²SCAN": 9.03, "PBEsol": 7.2, "PBEsol on the mesh": 5.21}, "principal_values_in_HSE06_MHz": [-32.4, -30.5, 0.86], "axis_of_b_in_HSE06": "0.46 0.76 0.46", "quadrupole_coupling_eQVzz/h_MHz": {"HSE06": -24.8, "DD-PBE0": -22.6, "r²SCAN": -22.7, "PBEsol": -20.5, "PBEsol on the mesh": -16.0}, "η_in_HSE06": 0.4}, {"nucleus": "²⁹Si", "count": 1, "role": "the one with the most spin in HSE06", "place_Å": "2.04 0.83 2.04", "neighbours": "3 Si at 2.33 to 2.34 Å and 1 Zn at 2.46 Å", "spin_on_each_atom": {"HSE06": 0.259, "DD-PBE0": 0.205, "r²SCAN": 0.204, "PBEsol": 0.156, "PBEsol on the mesh": 0.134}, "spin_in_its_sphere_in_HSE06": {"s": 0.011, "p": 0.107, "d": 0.002}, "isotropic_a_MHz": {"HSE06": -81.2, "DD-PBE0": -61.7, "r²SCAN": -74.7, "PBEsol": -52.7, "PBEsol on the mesh": -41.5}, "axial_b_MHz": {"HSE06": -35.0, "DD-PBE0": -27.7, "r²SCAN": -27.5, "PBEsol": -20.8, "PBEsol on the mesh": -17.2}, "principal_values_in_HSE06_MHz": [-151, -46.3, -46.0], "axis_of_b_in_HSE06": "0.56 0.60 0.56"}, {"nucleus": "²⁹Si", "count": 2, "place_Å": "-0.79 -1.95 2.06", "from_the_nearest_atom_with_the_most_spin_Å": 3.97, "neighbours": "3 Si at 2.33 to 2.36 Å and 1 Zn at 2.34 Å", "spin_on_each_atom": {"HSE06": 0.044, "DD-PBE0": 0.04, "r²SCAN": 0.039, "PBEsol": 0.034, "PBEsol on the mesh": 0.049}, "spin_in_its_sphere_in_HSE06": {"s": 0.002, "p": 0.018, "d": 0.002}, "isotropic_a_MHz": {"PBEsol": -7.78, "PBEsol on the mesh": -12.8}, "axial_b_MHz": {"HSE06": -6.02, "DD-PBE0": -5.38, "r²SCAN": -5.3, "PBEsol": -4.47, "PBEsol on the mesh": -5.88}, "principal_values_in_HSE06_MHz": [-22.9, -5.26, -4.41], "axis_of_b_in_HSE06": "0.64 0.72 -0.26"}, {"nucleus": "²⁹Si", "count": 2, "place_Å": "4.69 3.52 1.96", "from_the_nearest_atom_with_the_most_spin_Å": 3.77, "neighbours": "4 Si at 2.36 to 2.37 Å", "spin_on_each_atom": {"HSE06": 0.031, "DD-PBE0": 0.029, "r²SCAN": 0.029, "PBEsol": 0.025, "PBEsol on the mesh": 0.022}, "spin_in_its_sphere_in_HSE06": {"s": 0.002, "p": 0.014, "d": 0.001}, "isotropic_a_MHz": {"HSE06": -11.5, "DD-PBE0": -9.28, "r²SCAN": -13.4, "PBEsol": -8.64, "PBEsol on the mesh": -7.49}, "axial_b_MHz": {"HSE06": -4.74, "DD-PBE0": -4.26, "r²SCAN": -4.27, "PBEsol": -3.62, "PBEsol on the mesh": -2.95}, "principal_values_in_HSE06_MHz": [-20.9, -6.94, -6.49], "axis_of_b_in_HSE06": "0.60 0.62 0.51"}, {"nucleus": "²⁹Si", "count": 1, "place_Å": "4.70 0.78 4.70", "from_the_nearest_atom_with_the_most_spin_Å": 3.76, "neighbours": "4 Si at 2.35 to 2.36 Å", "spin_on_each_atom": {"HSE06": 0.03, "DD-PBE0": 0.027, "r²SCAN": 0.028, "PBEsol": 0.024, "PBEsol on the mesh": 0.021}, "spin_in_its_sphere_in_HSE06": {"s": 0.001, "p": 0.013, "d": 0.001}, "isotropic_a_MHz": {"HSE06": -11.2, "DD-PBE0": -9.02, "r²SCAN": -12.7, "PBEsol": -8.54, "PBEsol on the mesh": -7.27}, "axial_b_MHz": {"HSE06": -4.61, "DD-PBE0": -4.13, "r²SCAN": -4.16, "PBEsol": -3.55, "PBEsol on the mesh": -2.89}, "principal_values_in_HSE06_MHz": [-20.4, -6.72, -6.37], "axis_of_b_in_HSE06": "0.59 0.55 0.59"}, {"nucleus": "²⁹Si", "count": 2, "place_Å": "-2.11 -3.28 0.63", "from_the_nearest_atom_with_the_most_spin_Å": 6.01, "neighbours": "4 Si at 2.36 Å", "spin_on_each_atom": {"HSE06": 0.029, "DD-PBE0": 0.028, "r²SCAN": 0.028, "PBEsol": 0.025, "PBEsol on the mesh": 0.022}, "spin_in_its_sphere_in_HSE06": {"s": 0.001, "p": 0.012, "d": 0.001}, "isotropic_a_MHz": {"HSE06": -8.7, "DD-PBE0": -7.06, "r²SCAN": -10.7, "PBEsol": -6.9, "PBEsol on the mesh": -6.13}, "axial_b_MHz": {"HSE06": -4.25, "DD-PBE0": -4.03, "r²SCAN": -4.05, "PBEsol": -3.61, "PBEsol on the mesh": -2.66}, "principal_values_in_HSE06_MHz": [-17.2, -4.67, -4.23], "axis_of_b_in_HSE06": "0.60 0.65 0.47"}, {"nucleus": "²⁹Si", "count": 2, "place_Å": "-3.49 -4.65 1.96", "from_the_nearest_atom_with_the_most_spin_Å": 7.79, "neighbours": "4 Si at 2.36 Å", "spin_on_each_atom": {"HSE06": 0.013, "DD-PBE0": 0.013, "r²SCAN": 0.013, "PBEsol": 0.012, "PBEsol on the mesh": 0.013}, "spin_in_its_sphere_in_HSE06": {"s": 0.001, "p": 0.005, "d": 0.001}, "isotropic_a_MHz": {"HSE06": -4.14, "DD-PBE0": -3.35, "r²SCAN": -5.23, "PBEsol": -3.16, "PBEsol on the mesh": -3.77}, "axial_b_MHz": {"HSE06": -1.93, "DD-PBE0": -1.88, "r²SCAN": -1.9, "PBEsol": -1.74, "PBEsol on the mesh": -1.72}, "principal_values_in_HSE06_MHz": [-8.0, -2.35, -2.07], "axis_of_b_in_HSE06": "0.65 0.70 -0.30"}], "agreement_between_methods": {"about": "Each is against HSE06. The overlap is 1 − Σ|s − s′|/Σ(|s| + |s′|) over all atoms, and is 1 where their spins are the same. The counts and the mean are over the shells above that have a principal value of 5 MHz or more in HSE06, and the mean is of the changes' sizes, in the principal value whose axis lies nearest to that of HSE06's largest.", "DD-PBE0": {"overlap_of_the_atoms'_spins": 0.9, "shells_with_the_same_sign_of_a": "8 of 8", "same_strongest_shell": true, "mean_change_in_the_largest_principal_value_percent": 17}, "r²SCAN": {"overlap_of_the_atoms'_spins": 0.89, "shells_with_the_same_sign_of_a": "8 of 8", "same_strongest_shell": true, "mean_change_in_the_largest_principal_value_percent": 14}, "PBEsol": {"overlap_of_the_atoms'_spins": 0.8, "shells_with_the_same_sign_of_a": "8 of 8", "same_strongest_shell": true, "mean_change_in_the_largest_principal_value_percent": 30}}, "host_crystal": {"space_group": "Fd-3m", "primitive_cell_Å": ["0.0000 2.7221 -2.7221", "-2.7221 -2.7221 0.0000", "0.0000 2.7221 2.7221"], "supercell_matrix": [[-3, -6, -3], [-3, 0, 3], [-3, 0, -3]], "nearest_image_Å": 16.3}, "run_times": ["a rough start in PBEsol or PBEsol+U, an HSE06 relaxation, and the couplings in HSE06 and then in the three other methods, and in PBEsol on a mesh, in VASP (216 atoms): 12,320 s on 32 vCPUs (AMD EPYC)."]}